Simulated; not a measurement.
{"formula": "Zr2AuGa3", "space_group": "Fmmm", "property": "orbital make-up of the electronic states", "method": {"name": "r²SCAN, with Löwdin's projections of the states", "program": "our DFT code", "known_error": "In our tests on 61 crystals, our DFT code and VASP agreed within 0.05 eV on a centre and 1 point on a share nine times in ten, but another choice of orbitals often changes a share by 10 to 60% of itself, and typically moves a centre by 0.1 eV, or by 0.3 for an early metal's d and 0.7 for a metal's p."}, "notes": ["Our DFT code projects the states on free atoms' orbitals, made orthogonal by Löwdin's method, and our own script averages over energy, so counts and shares are approximate.", "A shell's centre is the mean energy of the middle 80% of its filled states, over all its element's atoms, and its marks are the means around their 10% and 90% points. Its count includes its share of the bonds, so a formally empty shell has one too.", "Energies are from the Fermi level, and states are counted down to −12 eV, or −17 for Zr 4d, Ga 4s and Ga 4p. A shell may have gaps between its marks, so its centre is a mean and needn't be a level. Weight in a distant band can pull a mark far out, and the centre too.", "Densities of states are of both spins, and are converged to about 5%, except beside narrow peaks and in dips. Those at the Fermi level are averaged over about 0.1 eV, so beside a steep edge they take in its tail.", "The rest of the states lies in shells that aren't named, such as most elements' outer s, or in no orbital, as between the atoms. Most metals' empty p shells aren't projected on, so their neighbours' counts and shares take in part of that weight.", "These states are calculated without spin–orbit coupling, which would split Au 5d."], "caution": "The crystal's structure or ground state is in some doubt; see the notes after the results.", "values": {"filled_shells": {"Zr 4d": {"electrons_per_atom": 3.1, "centre_eV": -2.33, "lower_mark_eV": -6.7, "upper_mark_eV": -0.4}, "Au 5d": {"electrons_per_atom": 9.5, "centre_eV": -5.64, "lower_mark_eV": -6.7, "upper_mark_eV": -4.0}, "Ga 4s": {"electrons_per_atom": 1.0, "centre_eV": -7.58, "lower_mark_eV": -9.9, "upper_mark_eV": -3.4}, "Ga 4p": {"electrons_per_atom": 2.4, "centre_eV": -3.67, "lower_mark_eV": -7.9, "upper_mark_eV": -1.1}}, "states_at_the_fermi_level_per_eV_per_atom": 0.35, "mean_states_per_eV_per_atom_in_ranges_from_the_fermi_level": {"−1.5 to 0 eV": 0.48, "−0.3 to 0 eV": 0.32, "0 to 0.3 eV": 0.3, "0 to 1.5 eV": 0.57}, "shares_at_the_fermi_level_percent": {"Zr 4d": 67, "Ga 4p": 20, "Au 5d": 6, "Ga 4s": 2, "the rest": 5}, "states_at_the_fermi_level_per_eV_per_atom_of_its_element": {"Zr 4d": 0.69, "Au 5d": 0.13, "Ga 4s": 0.015, "Ga 4p": 0.14}}, "structure": {"cell": {"a": 6.511, "b": 8.701, "c": 15.145}, "sites": [["Zr", "8f", 0.25, 0.25, 0.25], ["Zr", "8g", 0.2498, 0, 0], ["Au", "8i", 0, 0, 0.333], ["Ga", "8i", 0, 0, 0.1655], ["Ga", "16m", 0, 0.2485, 0.0827]], "relaxed_in": "r²SCAN", "starting_structure": "a calculated one from the Alexandria database"}, "ground_state": {"method": "r²SCAN", "program": "our DFT code", "energy_above_hull_meV_per_atom": 61, "magnetic_order": "none"}, "notes_on_the_results": {"notes": ["Within 1.5 eV of the Fermi level the density of states, per eV and atom and averaged over about 0.1 eV, is highest (0.94) at +1.25 eV. Within 1.5 eV of the Fermi level it is lowest (0.27) at +0.25 eV.", "The remaining notes are on the crystal's structure and ground state.", "Another structure of this formula, one built by analogy with a form of Zr₂CuGa₃, in space group Cm, lies 45 meV per atom below the crystal."]}, "run_times": {"this_property": ["Our DFT code, r²SCAN single point with density of states (12 atoms, 7×7×7 k-mesh, 13×13×13 k-mesh for the density of states): 29 s on 16 vCPUs (AMD EPYC)."]}}